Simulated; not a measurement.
{"material": "amorphous Ge₃₉Te₃₉Se₂₂", "family": "selector and phase-change alloys", "design": {"base": "Ge", "second": "Te", "second_percent": 39, "third": "Se", "third_percent": 22, "fourth": null, "fourth_percent": 0}, "nominal_atomic_percent": {"Ge": 39.0, "Se": 22.0, "Te": 39.0}, "method": "One cell of this glass, which learned potentials quenched from the melt and DFT then relaxed. One cell's values scatter about the glass's. The melts were cooled under a load, which was chosen to bring six trial glasses near their measured densities. So fast a quench leaves more disorder than a real glass has, and the composition may really crystallise or unmix. VASP then calculated the cells in r²SCAN+rVV10 at one k-point, without spin. A cell counts as relaxed if no force is over 0.15 eV/Å. A learned potential proposes how the ions follow a strain or a field, and directions in which it slides are pinned. That can leave one cell's modulus a fifth too high. The moduli are Voigt's averages, an upper bound. Neighbours are counted within 0.4 Å of the sum of their covalent radii but not across four-membered rings, and their means are over the atoms. The mean bond length averages each kind of bond's median. The formation energy is from the elements' crystals and molecules, whose runs had their own cutoff and k-meshes, with no correction. The electrons' responses are plain r²SCAN's. The spectrum is of independent electrons on a finer mesh, with the empty bands raised by HSE06's shift. Tauc's line is fitted where α is 100,000 to 400,000 per cm. The index is at 1550 nm, from that spectrum alone. The index leaves out the defects' absorption, below the Tauc gap or under 0.25 eV in r²SCAN. A nearly gapless cell's index can be a fifth from the others'.", "check_against_measurements": {"summary": "Against measurements on chalcogenide films and glasses, this method's mean error, and its root-mean-square error in a change, were: density 3% low and 4% (32 cases, and 1 with no value); Young's modulus 14% low and 20% (32 cases); index 7% high and 11% (18 cases); dielectric constant κ 4% high and 24% (8 cases, and 2 with no value); Tauc gap 22% low and 29% (27 cases). Over amorphous materials of all sorts, they were 1% high and 2% for 50 bond lengths, and 1% high and 13% for 53 coordination numbers. Between like materials the Tauc gap did no better than predicting no change. There were too few cases to judge dielectric constant κ. No formation energy or thermal conductivity was compared.", "properties": {"density": {"bar": "met", "least_change_taken_as_resolved": "10%"}, "Young's modulus": {"bar": "missed, with an error in a change of 20%, against a bar of 13% and 44% for predicting no change", "least_change_taken_as_resolved": "22%"}, "refractive index": {"bar": "missed, with an error in a change of 11%, against a bar of 3.5% and 22% for predicting no change", "least_change_taken_as_resolved": "13%"}, "mean bond length": {"bar": "missed, with an error in a change of 2.7% among films, against a bar of 2% and 22% for predicting no change", "least_change_taken_as_resolved": "4%"}, "mean coordination number": {"bar": "missed, with an error in a change of 13% (15% among films), against a bar of 10% and 69% for predicting no change", "least_change_taken_as_resolved": "17%"}}, "failed": {"Tauc gap, between like materials": "an error in a change of 29%, against a bar of 9% and 24% for predicting no change"}}, "atoms_in_the_cell": {"Ge": 39, "Se": 22, "Te": 39}, "density_g_per_cm3": 5.031, "youngs_modulus_gpa": 22.437, "mean_coordination": 2.82, "mean_bond_length_angstrom": 2.562, "formation_energy_ev_per_atom": -0.034, "bulk_modulus_gpa": 16.625, "shear_modulus_gpa": 8.798, "failures": [], "structure_from_the_learned_potential": {"cubic_cell_side_angstrom": 14.509, "positions_angstrom": {"Ge": [[12.769, 10.297, 11.068], [7.884, 8.884, 9.077], [12.161, 12.489, 6.561], [11.836, 1.897, 9.426], [4.733, 4.759, 5.195], [4.113, 0.088, 9.452], [5.847, 2.661, 10.512], [10.813, 10.927, 9.71], [5.345, 6.418, 8.931], [1.172, 11.216, 4.899], [7.347, 14.251, 1.412], [0.463, 7.476, 9.895], [9.47, 8.62, 1.882], [1.977, 7.849, 2.841], [0.293, 3.632, 8.168], [12.335, 1.747, 13.082], [6.358, 13.068, 12.059], [14.452, 11.548, 13.298], [11.853, 1.488, 6.922], [13.741, 4.894, 12.157], [2.18, 7.822, 7.227], [3.24, 3.913, 2.039], [13.681, 14.428, 6.551], [11.538, 5.627, 2.624], [5.489, 12.859, 4.23], [14.474, 2.951, 4.009], [12.101, 9.226, 4.472], [2.682, 7.87, 13.811], [9.023, 4.79, 9.468], [9.065, 1.725, 12.77], [14.284, 8.566, 1.617], [8.378, 5.97, 6.0], [3.678, 13.899, 7.129], [7.229, 11.774, 1.356], [8.894, 11.158, 11.275], [6.686, 4.403, 8.952], [7.787, 7.657, 11.184], [6.974, 5.874, 2.737], [2.157, 0.485, 3.884]], "Se": [[12.207, 0.315, 11.194], [5.775, 6.916, 4.459], [6.472, 0.497, 9.661], [12.201, 10.817, 13.33], [8.861, 13.074, 12.602], [3.484, 5.777, 7.546], [14.249, 0.188, 4.184], [10.282, 5.482, 7.622], [9.388, 5.927, 11.51], [10.962, 13.001, 8.579], [6.593, 10.922, 3.492], [6.407, 7.99, 7.49], [5.716, 12.778, 6.566], [3.908, 8.077, 1.492], [14.477, 2.786, 13.322], [8.623, 9.236, 12.741], [0.3, 11.542, 10.931], [13.073, 7.933, 11.216], [2.256, 1.713, 1.834], [10.791, 3.513, 13.162], [12.871, 4.021, 9.77], [6.475, 0.387, 3.54]], "Te": [[2.988, 9.118, 5.091], [12.993, 10.767, 2.609], [5.223, 7.137, 11.431], [1.624, 5.437, 10.937], [12.668, 3.392, 2.045], [0.732, 6.172, 0.2], [6.866, 11.189, 9.644], [9.272, 2.231, 9.812], [5.799, 3.534, 2.52], [9.67, 11.068, 1.001], [10.299, 8.935, 8.178], [5.233, 11.629, 14.229], [10.654, 13.177, 4.525], [3.248, 2.497, 10.004], [3.276, 12.967, 11.251], [12.862, 3.717, 6.106], [1.671, 0.752, 12.267], [13.256, 10.11, 6.722], [9.232, 4.662, 3.564], [0.404, 13.851, 14.44], [11.26, 7.205, 0.59], [14.255, 6.869, 7.426], [5.489, 0.273, 14.046], [2.191, 9.331, 9.338], [6.542, 3.026, 13.049], [7.258, 7.629, 0.865], [9.381, 1.3, 1.243], [3.018, 4.631, 14.09], [3.432, 1.643, 5.777], [11.999, 14.5, 0.503], [1.983, 5.353, 3.854], [1.79, 12.177, 7.327], [9.535, 8.81, 4.528], [6.964, 3.519, 6.566], [0.491, 0.856, 8.532], [3.072, 12.628, 3.19], [9.559, 0.859, 5.865], [13.253, 6.918, 4.142], [1.625, 10.244, 0.264]]}}, "structure_relaxed_by_dft": {"cubic_cell_side_angstrom": 14.66, "positions_angstrom": {"Ge": [[12.928, 10.418, 11.128], [7.937, 8.994, 9.101], [12.231, 12.667, 6.685], [12.006, 2.008, 9.513], [4.631, 4.74, 5.335], [4.177, 0.079, 9.555], [5.879, 2.718, 10.602], [10.917, 10.987, 9.797], [5.397, 6.514, 8.956], [1.196, 11.317, 4.977], [7.586, 14.322, 1.402], [0.569, 7.541, 10.005], [9.643, 8.529, 2.016], [2.082, 7.962, 2.705], [0.308, 3.651, 8.228], [12.422, 1.821, 13.231], [6.516, 13.192, 12.209], [14.596, 11.715, 13.327], [11.994, 1.58, 7.004], [13.912, 4.985, 12.362], [2.229, 7.981, 7.257], [3.156, 3.988, 2.031], [13.788, 14.601, 6.654], [11.588, 5.736, 3.299], [5.531, 12.988, 4.197], [14.628, 3.027, 3.983], [12.319, 9.339, 4.605], [2.522, 8.056, 13.792], [9.067, 4.847, 9.447], [9.241, 1.754, 12.674], [14.295, 8.629, 1.736], [8.347, 5.814, 5.992], [3.749, 14.016, 7.207], [7.377, 11.831, 1.335], [9.013, 11.208, 11.405], [6.696, 4.456, 9.01], [7.902, 7.74, 11.199], [6.889, 5.864, 2.796], [2.148, 0.527, 3.982]], "Se": [[12.271, 0.417, 11.301], [5.679, 6.867, 4.55], [6.532, 0.548, 9.767], [12.327, 10.983, 13.378], [9.003, 13.107, 12.747], [3.485, 5.883, 7.609], [14.384, 0.245, 4.284], [10.32, 5.327, 7.522], [9.573, 6.059, 11.416], [10.937, 13.092, 8.669], [6.557, 11.014, 3.435], [6.408, 8.136, 7.528], [5.756, 12.878, 6.544], [3.937, 8.193, 1.217], [14.587, 2.819, 13.481], [8.757, 9.263, 12.823], [0.245, 11.741, 10.947], [13.436, 8.091, 11.45], [2.177, 1.763, 1.928], [10.852, 3.564, 13.275], [13.037, 4.115, 9.862], [6.588, 0.325, 3.488]], "Te": [[3.063, 9.217, 5.097], [13.054, 10.949, 2.704], [5.352, 7.112, 11.517], [1.637, 5.449, 11.097], [12.788, 3.603, 2.172], [0.67, 6.232, 0.159], [6.93, 11.269, 9.82], [9.391, 2.285, 9.896], [5.7, 3.557, 2.473], [9.833, 11.026, 1.188], [10.387, 8.985, 8.239], [5.309, 11.841, 14.37], [10.817, 13.397, 4.6], [3.306, 2.509, 10.003], [3.352, 13.16, 11.435], [13.088, 3.786, 6.149], [1.647, 0.76, 12.367], [13.399, 10.348, 6.847], [8.978, 4.51, 3.607], [0.448, 14.022, 14.478], [11.407, 6.988, 0.902], [14.459, 7.041, 7.521], [5.684, 0.264, 14.148], [2.364, 9.368, 9.449], [6.706, 3.013, 13.109], [7.337, 7.746, 1.055], [9.645, 1.245, 1.497], [2.939, 4.701, 14.208], [3.49, 1.638, 5.87], [12.004, 0.036, 0.459], [1.99, 5.453, 3.908], [1.853, 12.288, 7.415], [9.759, 8.648, 4.676], [6.906, 3.451, 6.654], [0.458, 0.857, 8.648], [3.055, 12.816, 3.249], [9.69, 0.856, 6.027], [13.86, 7.271, 4.224], [1.606, 10.413, 0.158]]}}, "run_times": ["melt and quench on a learned NEP in LAMMPS, and an anneal on PET-MAD-S 1.6, 6 runs (100 atoms): 1,203 to 1,620 s each on 4 vCPUs (AMD EPYC).", "r²SCAN+rVV10 relaxation in VASP, 6 runs (100 atoms): 661 to 1,460 s each on 16 vCPUs (AMD EPYC, Intel Xeon).", "r²SCAN response to a field in VASP, 3 runs (100 atoms): 2,056 to 4,207 s each on 16 vCPUs (AMD EPYC, Intel Xeon).", "r²SCAN+rVV10 force constants in VASP, 3 runs (100 atoms): 515 to 984 s each on 16 vCPUs (AMD EPYC).", "r²SCAN+rVV10 elastic constants in VASP, 6 runs (100 atoms): 791 to 1,247 s each on 16 vCPUs (AMD EPYC, Intel Xeon).", "HSE06 levels in VASP, 4 runs (100 atoms): 132 to 289 s each on 16 vCPUs (AMD EPYC).", "r²SCAN optical spectrum in VASP, 4 runs (100 atoms): 462 to 930 s each on 16 vCPUs (AMD EPYC, Intel Xeon).", "r²SCAN response to a field in VASP, with no result: 65 s on 16 vCPUs (Intel Xeon)."]}